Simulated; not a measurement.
{"formula": "ZnBeS2", "space_group": "Cm", "property": "effective masses", "method": {"name": "r²SCAN without spin–orbit coupling or phonons, as the bare bands' conductivity masses, averaged over each edge's carriers at 300 K", "program": "The DFT code and BoltzTraP2 26.3.1", "known_error": "In our tests against HSE06 with spin–orbit coupling, r²SCAN's mean masses were 8% off for the electrons of 12 semiconductors and 13% off for the holes of nine, which were mostly too light."}, "notes": ["A carrier's mass is the harmonic mean over directions.", "The distance to the next band is the least at one k-point, among the states within 0.1 eV of the edge.", "Coordinates of k are in the reciprocal axes of the conventional cell.", "The remaining notes are on the crystal's structure and ground state.", "The gap in r²SCAN is typically 20 to 30% too narrow, by our tests."], "caution": "Some of these results are doubtful; see the notes after them.", "values": {"electron_mass_mₑ": 0.56, "electron_masses_by_direction_mₑ": {"at 11° from c": 0.41, "along b": 0.65, "at 11° from the normal to the bc plane": 0.72}, "electron_density_of_states_mass_mₑ": 1.8, "effective_density_of_conduction_states_at_300_K_per_cm3": 6e+19, "conduction_bottom_at": "near k = (0.25, 0.5, −0.5)", "distance_to_the_next_conduction_band_eV": 0.06, "hole_mass_mₑ": 0.93, "hole_masses_by_direction_mₑ": {"along b": 0.51, "at 14° from a": 1.4, "at 14° from the normal to the ab plane": 1.8}, "hole_density_of_states_mass_mₑ": 1.2, "effective_density_of_valence_states_at_300_K_per_cm3": 3.2e+19, "valence_top_at": "Γ", "distance_to_the_next_valence_band_eV": 0.01}, "structure": {"cell": {"a": 13.436, "b": 3.61, "c": 6.299, "beta": 117.44}, "sites": [["Zn", "2a", 0, 0, 0], ["Zn", "2a", 0.2419, 0, 0.9095], ["Be", "2a", 0.4931, 0, 0.489], ["Be", "2a", 0.7496, 0, 0.4193], ["S", "2a", 0.049, 0, 0.6937], ["S", "2a", 0.3108, 0, 0.3236], ["S", "2a", 0.569, 0, 0.2543], ["S", "2a", 0.8079, 0, 0.7898]], "relaxed_in": "r²SCAN", "starting_structure": "a calculated one from the Alexandria database"}, "ground_state": {"method": "r²SCAN", "program": "dft", "energy_above_hull_meV_per_atom": 42, "magnetic_order": "none"}, "notes_on_the_results": {"notes": ["HSE06 puts the conduction bottom near k = (0.27, 0, −0.04), so the electrons' masses may differ from these."]}, "run_times": {"this_property": ["r²SCAN single point with band energies, 2 runs (8 atoms, 64 k-points): 7 s (bands at 1 k-point) and 13 s (bands at 112 k-points) on 4 vCPUs (AMD EPYC).", "r²SCAN single point with band energies, 4 runs (8 atoms, 64 k-points): from 6 s (bands at 277 k-points) to 12 s (bands at 320 k-points) on 16 vCPUs (AMD EPYC), summing to 38 s.", "BoltzTraP2, band interpolation and Boltzmann transport (8 atoms, 6 bands, 617 irreducible k-points): 8 s on 4 vCPUs (AMD EPYC).", "Together these used 12 vCPU-minutes."]}}